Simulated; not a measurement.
{"formula": "BaF2", "space_group": "Fm-3m", "property": "the optical frequencies, with the atoms that move in each", "method": {"name": "lattice dynamics at Γ, starting from the crystal as relaxed in PBE0", "program": "our DFT code", "run_in": "PBE0", "as_run": ["Our DFT code calculated the vibrations at Γ by perturbation theory in PBE0, for the relaxed crystal."], "in_general": "The harmonic frequencies at the zone centre of the primitive cell are calculated in the ground state's own method and magnetic order, for a metal or an insulator. They leave out the longitudinal shift, anharmonicity and the rest of the zone, so they can't show that a crystal is stable. Against 15 or more crystals' measurements, r²SCAN's and HSE06's highest frequency was typically 2 or 3% off, more if soft. Our DFT code gives the force constants, or VASP the forces on displaced atoms, from which our own scripts take them. The scripts impose the crystal's symmetry and the acoustic sum rule, and find the modes."}, "notes": ["Our DFT code calculated the vibrations at Γ by perturbation theory in PBE0, for the relaxed crystal."], "values": {"lowest_optical_vibration_at_Γ_in_cm⁻¹": 174, "highest_vibration_at_Γ_without_the_longitudinal_shift_in_cm⁻¹": 237}, "structure": {"cell": {"a": 6.205}, "sites": [["Ba", "4a", 0, 0, 0], ["F", "8c", 0.25, 0.25, 0.25]], "relaxed_in": "PBE0", "starting_structure": "a measured one from the Crystallography Open Database"}, "notes_on_the_results": {"notes": ["Optical vibrations at Γ in cm⁻¹, each with the element that has the largest share of its kinetic energy: 174 (×3, 78% F), 237 (×3, 100% F). In a polar crystal these are the transverse frequencies.", "Each element's frequency in cm⁻¹, if one of its atoms moved in every primitive cell, all in step, with the other atoms held, as a root mean square over sites and directions: Ba 81 and F 200. The root mean square of all the frequencies at Γ, with the three acoustic ones as zero, is 170 cm⁻¹."]}, "run_times": {"this_calculation": ["Our DFT code, PBE0 DFPT Γ-point phonons with their ground state (3 atoms, 6×6×6 k-mesh): 24 s on 16 vCPUs (AMD EPYC)."]}}